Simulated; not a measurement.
{"formula": "MnSnF4", "space_group": "I4_1md", "property": "relaxed structure and formation energy", "method": {"name": "r²SCAN+U (U = 1.7 eV on Mn)", "program": "dft", "known_error": "On oxides and halides with a U in our tests, it missed measured formation enthalpies by 0.03 eV per atom and volumes by 1% on average. Its competing phases and elements may have used any of our builds. Put on one zero, their energies agreed within 0.13 meV per atom in nine of ten, but about one magnetic run in fifty ended in another state."}, "notes": ["A learned potential took the relaxation's first steps, and DFT finished it. No distortion of lower symmetry was looked for, except any that an order of spins or orbitals brings, so the crystal may be unstable against one.", "The values with spin–orbit coupling rest on a further run, with no atom moved and the spins started along c. All the others leave it out.", "The hull is built from a list of measured and predicted phases of these elements, in the same method. Most of those were relaxed by a learned potential and then loosely by DFT, which in a few left the potential's cell as it was.", "The energies of the metals with a U, and of O₂, F₂ and Cl₂, each have a shift that is fitted to measured formation enthalpies.", "In our tests on fluorides of Cr and Co, the method favoured the metal's higher valence by about 0.2 eV per metal atom, which bears on the energy above the hull.", "A label such as F1 counts that element's sites, in the structure's order.", "The formation energy is relative to Mn's fitted energy, grey Sn and F₂'s fitted energy.", "In our tests on five chlorides and bromides, the gap in r²SCAN with a U was up to 1.5 eV too narrow. We have tested no fluoride, whose gap may be several eV too narrow.", "r²SCAN+U can choose the wrong magnetic order, or give one to a crystal that really has none."], "structure": {"cell": {"a": 7.276, "c": 7.194}, "sites": [["Mn", "4a", 0, 0, 0], ["Sn", "4a", 0, 0, 0.5025], ["F", "8b", 0, 0.1801, 0.7596], ["F", "8b", 0, 0.2061, 0.2064]], "relaxed_in": "r²SCAN+U (U = 1.7 eV on Mn)", "before_relaxation": {"source": "a calculated one from the Alexandria database", "space_group": "I4_1md", "cell": {"a": 7.394, "c": 7.23}, "sites": [["Mn", "4a", 0, 0, 0], ["Sn", "4a", 0, 0, 0.4988], ["F", "8b", 0, 0.1825, 0.7659], ["F", "8b", 0, 0.2017, 0.2165]]}}, "values": {"formation_energy_eV_per_atom": -2.582, "energy_above_hull_meV_per_atom": 104, "band_gap_eV": 3.72, "gap_is_direct": false, "least_direct_gap_eV": 3.83, "density_g_per_cm3": 4.35, "volume_Å3_per_atom": 15.87, "magnetic_order": "antiferromagnetic", "kind_of_order_is_decided_in_this_method": true, "net_moment_μB_per_formula_unit": 0.0, "formation_energy_with_spin_orbit_eV_per_atom": -2.576, "band_gap_with_spin_orbit_eV": 3.66, "dimensions_of_bonding": 3, "is_polar": true, "nearest_neighbours_Å": {"Mn–F": 2.11, "Sn–F": 2.27}, "neighbours": {"Mn": "6 F (2 at 2.11, 2 at 2.16 and 2 at 2.17 Å) [MnF₆ octahedron, angles 74 to 98°]", "Sn": "6 F (2 at 2.27, 2 at 2.33 and 2 at 2.60 Å)", "F1": "1 Mn at 2.17 Å and 2 Sn at 2.27 and 2.33 Å", "F2": "2 Mn at 2.11 and 2.16 Å (144° apart) and 1 Sn at 2.60 Å"}, "shortest_distances_of_other_pairs_Å": {"Mn–Sn": 3.58}, "lowest_mixture_of_other_formulas": [{"formula": "MnF2", "space_group": "P4_2/mnm", "share_of_atoms": 0.5, "formation_energy_eV_per_atom": -2.953, "structure_is_from": "the Materials Project"}, {"formula": "SnF2", "space_group": "Pbcn", "share_of_atoms": 0.5, "formation_energy_eV_per_atom": -2.42, "structure_is_from": "our own calculations"}], "energy_above_that_mixture_meV_per_atom": 104}, "notes_on_the_results": {"notes": ["Through its 6 F, Mn shares edges with 2 Sn, and corners with 4 Mn (Mn–F–Mn 144°) and 4 Sn. Through its 6 F, Sn shares edges with 2 Mn, and corners with 4 Mn and 4 Sn (Sn–F–Sn 124°).", "Another structure of this formula, one from Alexandria in space group P-1, lies 86 meV per atom below the crystal. That structure has a formation energy of −2.668 eV per atom and 14.6 Å³ per atom, and is listed with 12 atoms in its primitive cell. On its own mesh of k-points, that structure's gap is 3.5 eV in r²SCAN+U (a full calculation may find another magnetic order, and a gap that differs by about 1 eV).", "The SnF₂ in the mixture lies 4 meV per atom below a measured form, which is in space group C2/c (COD 1523455).", "Occupations of the d shells' natural orbitals, out of 1 for each spin, with U = 1.7 eV on Mn: Mn, majority 1.00 × 3, 0.99 × 2 and minority 0.07 × 2, 0.02 × 3.", "The band gap is indirect, from a point near k = (0.48, 0, 0) to a point near k = (0.31, 0.3, 0.56). The least direct gap lies at a point near k = (0.5, 0.24, 0.5). Here k is in the reciprocal axes of the conventional cell."]}, "run_times": {"relaxation_and_ground_state": ["The learned potential PET-OMat, first guess at the structure, which DFT may not use (12 atoms): 10 s on 4 vCPUs (AMD EPYC).", "r²SCAN+U single point, 6 runs (spin-polarised): from 9 s (12 atoms, 4×4×4 k-mesh, light settings) to 38 s (12 atoms, 192 k-points) on 4 vCPUs (Intel Xeon), summing to 2.0 min.", "r²SCAN+U single point, 4 runs (spin-polarised, light settings): from 8 s (24 atoms, 32 k-points) to 20 s (48 atoms, 16 k-points) on 16 vCPUs (Intel Xeon), summing to 61 s.", "r²SCAN+U relaxation (12 atoms, 4×4×4 k-mesh, spin-polarised, 6 steps): 26 s on 4 vCPUs (Intel Xeon).", "r²SCAN+U single point with band energies, 3 runs (12 atoms, 192 k-points, spin-polarised): from 18 s (bands at 34 k-points) to 27 s (bands at 52 k-points) on 16 vCPUs (Intel Xeon), summing to 70 s.", "r²SCAN+U single point with band energies (12 atoms, 32 k-points, bands at 18 k-points, spin-polarised): 31 s on 4 vCPUs (Intel Xeon).", "r²SCAN+U+SOC single point with band energies (12 atoms, 32 k-points, bands at 18 k-points): 11 s on 16 vCPUs (Intel Xeon).", "Together these used 51 vCPU-minutes."]}}